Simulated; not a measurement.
{"formula": "TiPd3", "space_group": "P6_3/mmc", "property": "phonon spectrum", "method": {"name": "harmonic phonons by finite displacements in r²SCAN", "program": "The DFT code for the forces and phonopy 4.13 for the interpolation, with our own scripts for the force constants and sums", "known_error": "In our tests on crystals that r²SCAN makes metals without moments, the entropy at 298 K was typically 2% from the measured one and at worst 13% too low (13 crystals), the highest optical frequency at Γ, without any longitudinal shift, typically 4% and at worst 14% (14), and the zone's boundary wasn't tested."}, "notes": ["The force constants are from frozen waves at 4 distinct wavevectors, on a superlattice that is at least 11 Å across.", "The electrons are smeared by 0.15 eV, which weakens any anomaly that comes from the Fermi surface.", "The sums over the modes are given whether or not the crystal survives to each temperature, and leave out anharmonicity, thermal expansion and the electrons' part.", "The k-points can move a metal's low modes far: in our tests a denser mesh raised one by half in one metal, and made a large imaginary one real in another.", "An instability that the Fermi surface causes between the calculated wavevectors could be missed, as could a weak one to a uniform strain.", "The Debye temperature is that of a Debye spectrum with the same mean frequency, and can lie far from the usual one, which rests on the sound waves.", "The dispersion's lines are in the reciprocal axes of the conventional cell, and run from Γ up to the wave that doubles the primitive cell. A point with * is interpolated, which is least sure for the lowest branches, and can make a real mode imaginary."], "structure": {"cell": {"a": 5.506, "c": 8.993}, "sites": [["Ti", "2a", 0, 0, 0], ["Ti", "2c", "1/3", "2/3", 0.25], ["Pd", "6g", 0.5, 0, 0], ["Pd", "6h", 0.8336, 0.6672, 0.25]], "relaxed_in": "r²SCAN", "starting_structure": "a calculated one from the Materials Project"}, "values": {"has_imaginary_modes": false, "highest_frequency_cm-1": 239, "optical_frequencies_at_gamma_cm-1": [51, 51, 67, 91, 91, 92, 92, 105, 113, 115, 115, 119, 122, 122, 132, 132, 138, 138, 143, 150, 153, 155, 155, 157, 157, 161, 161, 163, 163, 169, 186, 186, 189, 189, 196, 198, 207, 207, 207, 207, 223, 223, 231, 235, 238], "frequencies_at_zone_boundary_cm-1": {"A": [42, 42, 42, 42, 80, 80, 85, 85, 85, 85, 96, 96, 129, 129, 129, 129, 134, 134, 136, 136, 136, 136, 148, 148, 148, 148, 151, 151, 158, 158, 158, 158, 195, 195, 195, 195, 198, 198, 204, 204, 204, 204, 206, 206, 224, 224, 238, 238], "M": [70, 77, 78, 79, 85, 89, 103, 112, 116, 118, 119, 131, 136, 137, 138, 138, 143, 146, 147, 150, 157, 158, 160, 162, 164, 166, 169, 170, 175, 175, 178, 182, 182, 183, 185, 193, 195, 195, 196, 203, 204, 209, 214, 216, 222, 222, 224, 239], "L": [71, 71, 83, 83, 93, 93, 104, 104, 106, 106, 124, 124, 136, 136, 141, 141, 153, 153, 155, 155, 159, 159, 160, 160, 166, 166, 171, 171, 173, 173, 175, 175, 182, 182, 188, 188, 195, 195, 198, 198, 207, 207, 215, 215, 218, 218, 236, 236]}, "dispersion_cm-1": {"(ζ, 0, 0)": {"ζ = 0": [0, 0, 0, 51, 51, 67, 91, 91, 92, 92, 105, 113, 115, 115, 119, 122, 122, 132, 132, 138, 138, 143, 150, 153, 155, 155, 157, 157, 161, 161, 163, 163, 169, 186, 186, 189, 189, 196, 198, 207, 207, 207, 207, 223, 223, 231, 235, 238], "ζ = 1/4*": [43, 50, 64, 78, 79, 88, 92, 103, 105, 106, 110, 116, 122, 128, 131, 132, 138, 140, 141, 142, 147, 150, 151, 153, 155, 157, 161, 166, 171, 173, 173, 179, 182, 183, 189, 189, 192, 196, 202, 202, 206, 207, 211, 219, 219, 222, 229, 232], "ζ = 1/2": [70, 77, 78, 79, 85, 89, 103, 112, 116, 118, 119, 131, 136, 137, 138, 138, 143, 146, 147, 150, 157, 158, 160, 162, 164, 166, 169, 170, 175, 175, 178, 182, 182, 183, 185, 193, 195, 195, 196, 203, 204, 209, 214, 216, 222, 222, 224, 239]}, "(ζ, ζ, 0)": {"ζ = 0": [0, 0, 0, 51, 51, 67, 91, 91, 92, 92, 105, 113, 115, 115, 119, 122, 122, 132, 132, 138, 138, 143, 150, 153, 155, 155, 157, 157, 161, 161, 163, 163, 169, 186, 186, 189, 189, 196, 198, 207, 207, 207, 207, 223, 223, 231, 235, 238], "ζ = 1/3*": [80, 80, 82, 101, 101, 101, 110, 110, 114, 115, 115, 117, 120, 125, 138, 138, 153, 153, 155, 159, 159, 160, 164, 164, 164, 168, 175, 175, 175, 175, 182, 182, 188, 188, 191, 194, 198, 200, 200, 206, 206, 209, 209, 214, 214, 220, 220, 225], "ζ = 1/2": [70, 77, 78, 79, 85, 89, 103, 112, 116, 118, 119, 131, 136, 137, 138, 138, 143, 146, 147, 150, 157, 158, 160, 162, 164, 166, 169, 170, 175, 175, 178, 182, 182, 183, 185, 193, 195, 195, 196, 203, 204, 209, 214, 216, 222, 222, 224, 239]}, "(0, 0, ζ)": {"ζ = 0": [0, 0, 0, 51, 51, 67, 91, 91, 92, 92, 105, 113, 115, 115, 119, 122, 122, 132, 132, 138, 138, 143, 150, 153, 155, 155, 157, 157, 161, 161, 163, 163, 169, 186, 186, 189, 189, 196, 198, 207, 207, 207, 207, 223, 223, 231, 235, 238], "ζ = 1/4*": [24, 24, 50, 50, 51, 70, 88, 88, 89, 89, 93, 120, 120, 123, 127, 127, 131, 132, 134, 134, 137, 137, 141, 151, 151, 152, 152, 158, 158, 162, 162, 165, 171, 190, 190, 192, 192, 198, 199, 206, 206, 206, 206, 216, 227, 228, 237, 238], "ζ = 1/2": [42, 42, 42, 42, 80, 80, 85, 85, 85, 85, 96, 96, 129, 129, 129, 129, 134, 134, 136, 136, 136, 136, 148, 148, 148, 148, 151, 151, 158, 158, 158, 158, 195, 195, 195, 195, 198, 198, 204, 204, 204, 204, 206, 206, 224, 224, 238, 238]}}, "density_of_states": {"bin_width_cm-1": 20, "percent_of_modes": [0, 0, 1, 5, 8, 7, 12, 16, 16, 15, 12, 7]}, "mean_frequency_cm-1": 156, "mean_frequency_by_element_cm-1": {"Ti": 178, "Pd": 149}, "debye_temperature_of_the_mean_frequency_K": 299, "widest_gap_cm-1": 0, "zero_point_energy_meV_per_atom": 29.0, "vibrational_free_energy_meV_per_atom": {"50 K": 29, "100 K": 25, "200 K": 6, "298 K": -24, "600 K": -160, "1000 K": -400}, "vibrational_entropy_J_per_K_mol_atoms": {"50 K": 2.8, "100 K": 11.0, "200 K": 24.8, "298 K": 34.0, "600 K": 51.0, "1000 K": 63.6}, "isochoric_heat_capacity_J_per_K_mol_atoms": {"50 K": 6.9, "100 K": 16.6, "200 K": 22.3, "298 K": 23.7, "600 K": 24.6, "1000 K": 24.8}, "isochoric_specific_heat_at_298_K_J_per_g_K": 0.258, "mean_on_site_force_constant_N_per_m": {"Ti": 92, "Pd": 152}, "rms_displacement_along_one_axis_at_298_K_Å": {"Ti": 0.078, "Pd": 0.071}, "rms_displacement_along_one_axis_at_0_K_Å": {"Ti": 0.046, "Pd": 0.035}, "rms_displacement_by_axis_at_298_K_Å": {"Ti": {"c": 0.078, "perpendicular to c": 0.077}, "Pd": {"c": 0.072, "perpendicular to c": 0.07}}}, "ground_state": {"method": "r²SCAN", "program": "dft", "energy_above_hull_meV_per_atom": 0, "magnetic_order": "none"}, "notes_on_the_results": {"notes": ["The zone's boundary is listed only where a wave doubles the cell. The softest mode there has 91% of its kinetic energy on Pd, and moves the atoms mostly perpendicular to c. Pd moves furthest.", "The spectrum has no gap wider than 6 cm⁻¹."]}, "run_times": {"this_property": ["r²SCAN single point (16 atoms, 288 k-points): 37 s on 4 vCPUs (Intel Xeon).", "r²SCAN single point, 28 runs: from 58 s (16 atoms, 288 k-points) to 3.7 min (32 atoms, 144 k-points) on 16 vCPUs (AMD EPYC), summing to 66 min.", "phonopy, phonon spectrum and thermal properties from given force constants (16 atoms): 1 s on 4 vCPUs (AMD EPYC).", "phonopy, phonon density of states from given force constants (16 atoms): 1 s on 4 vCPUs (AMD EPYC).", "phonopy, phonon dispersion from given force constants (16 atoms): 1 s on 4 vCPUs (AMD EPYC).", "Together these used 18 vCPU-hours."]}}